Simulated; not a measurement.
{"formula": "AcPtI", "space_group": "P-3m1", "property": "relaxed structure and formation energy", "method": {"name": "r²SCAN+rVV10", "program": "our DFT code", "known_error": "On layered crystals in our tests, it missed measured formation enthalpies by 0.08 eV per atom and volumes by 1.9% on average."}, "notes": ["The values with spin–orbit coupling rest on a further run, with no atom moved. All the others leave it out. In our tests on six compounds, our DFT code and VASP differed by 0.01 eV per atom on average in the coupling's effect on the formation energy.", "The hull is built from a list of measured and predicted phases of these elements, in the same method. Most of those were relaxed by a learned potential and then loosely by DFT, which in a few left the potential's cell as it was.", "In our tests the cohesive energies of 22 transition metals missed by 0.4 eV per atom on average, and a compound carries its elements' errors in proportion.", "The formation energy is relative to fcc Pt, fcc Ac and solid I₂.", "Actinium has no stable isotope, so this crystal is radioactive."], "caution": "Some of these results are doubtful; see the notes after them.", "structure": {"cell": {"a": 4.527, "c": 11.768}, "sites": [["Pt", "2d", "1/3", "2/3", 0.0304], ["Ac", "2c", 0, 0, 0.1689], ["I", "2d", "1/3", "2/3", 0.6417]], "relaxed_in": "r²SCAN+rVV10", "before_relaxation": {"source": "a calculated one from the Alexandria database", "space_group": "C2/m", "cell": {"a": 7.939, "b": 4.585, "c": 12.428, "beta": 91.47}, "sites": [["Pt", "4i", 0.1656, 0, 0.472], ["Ac", "4i", 0.4938, 0, 0.3405], ["I", "4i", 0.1801, 0, 0.8385]]}}, "values": {"formation_energy_eV_per_atom": -1.448, "energy_above_hull_meV_per_atom": 11, "cohesive_energy_eV_per_atom": 5.25, "band_gap_eV": 0.95, "gap_is_direct": false, "least_direct_gap_eV": 1.08, "density_g_per_cm3": 8.73, "volume_Å3_per_atom": 34.8, "magnetic_order": "none", "formation_energy_with_spin_orbit_eV_per_atom": -1.418, "band_gap_with_spin_orbit_eV": 0.9, "least_direct_gap_with_spin_orbit_eV": 1.04, "dimensions_of_bonding": 2, "is_polar": false, "nearest_neighbours_Å": {"Pt–Pt": 2.71, "Pt–Ac": 3.08, "Ac–I": 3.43}, "neighbours": {"Pt": "3 Pt at 2.71 Å and 6 Ac (3 at 3.08 and 3 at 3.51 Å)", "Ac": "6 Pt (3 at 3.08 and 3 at 3.51 Å), 3 I at 3.43 Å and 1 Ac at 3.98 Å", "I": "3 Ac at 3.43 Å [IAc₃ trigonal pyramid]"}, "lowest_mixture_of_other_formulas": [{"formula": "AcI3", "space_group": "P6_3/m", "share_of_atoms": 0.444, "formation_energy_eV_per_atom": -1.845, "structure_is_by_analogy": true}, {"formula": "Ac7Pt16", "space_group": "I-42m", "share_of_atoms": 0.284, "formation_energy_eV_per_atom": -1.084, "structure_is_by_analogy": true}, {"formula": "AcPt", "space_group": "Fm-3m", "share_of_atoms": 0.272, "formation_energy_eV_per_atom": -1.22, "structure_is_from": "OQMD"}], "energy_above_that_mixture_meV_per_atom": 11}, "notes_on_the_results": {"notes": ["DFT reaches this structure both by itself and after a learned potential has taken the relaxation's first steps. No distortion of lower symmetry was looked for, except any that an order of spins or orbitals brings, so the crystal may be unstable against one.", "The crystal's relaxation began in space group C2/m with 6 atoms in the primitive cell, and ended within 0.03 Å of the higher symmetry of space group P-3m1.", "Through its 3 I, Ac shares corners with 6 Ac (Ac–I–Ac 82°). That count leaves out Pt.", "The strongest bonds, judged by their lengths, form layers, and the shortest contact between those is I–I at 4.24 Å.", "No other structure of this formula was found to lie lower.", "No moments survive from a start with parallel spins.", "The band gap is indirect, from a point near k = (0, 0.3, 0.39) to K. The least direct gap lies at a point near k = (0, 0.32, 0.35). Here k is in the reciprocal axes of the conventional cell.", "In our tests on compounds of Rh, Ir, Pd, Pt or Au with oxygen or a halogen, so narrow a gap in r²SCAN+rVV10 was typically 45 to 65% narrower than HSE06's, which may itself be too wide."]}, "run_times": {"relaxation_and_ground_state": ["The learned potential PET-MAD, first guess at the structure, which DFT may not use (6 atoms): 10 s on 4 vCPUs (AMD EPYC).", "Our DFT code, r²SCAN+rVV10 single point, 3 runs (6 atoms): from 13 s (32 k-points) to 96 s (42 k-points, spin-polarised) on 4 vCPUs (AMD EPYC), summing to 3.4 min.", "Our DFT code, r²SCAN+rVV10 relaxation, 2 runs (6 atoms, 192 k-points): 85 s (8 steps) and 1.9 min (12 steps) on 16 vCPUs.", "Our DFT code, r²SCAN+rVV10 relaxation, 3 runs (6 atoms, 42 k-points): from 2.2 min (5 steps) to 4.2 min (10 steps) on 4 vCPUs (AMD EPYC), summing to 9.8 min.", "Our DFT code, r²SCAN+rVV10 single point with band energies, 3 runs (6 atoms, 42 k-points): from 19 s (bands at 26 k-points) to 35 s (bands at 106 k-points) on 4 vCPUs (AMD EPYC), summing to 79 s.", "Our DFT code, r²SCAN+rVV10+SOC single point with band energies (6 atoms, 32 k-points, bands at 15 k-points): 35 s on 16 vCPUs (AMD EPYC).", "Together these used 2.0 vCPU-hours."]}}